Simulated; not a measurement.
{"formula": "Sc4CuAuC2", "space_group": "P-6m2", "property": "plasma frequency and Fermi velocity", "method": {"name": "r²SCAN", "program": "The DFT code and BoltzTraP2 26.3.1", "known_error": "In our tests on 28 metals, its plasma frequencies missed the measured ones by 13% in the median and were mostly too high, most of all in the magnets Fe and FeSn, at 1.7 and 2.6 times the measured."}, "notes": ["BoltzTraP2 interpolated the bands from 300 irreducible k-points. The sums over the Fermi surface are at 300 K, without spin–orbit coupling. The plasma frequency is Drude's, unscreened. All electrons are taken to have one mean free path λ, which isn't calculated. Correlations that make electrons heavier are left out.", "These are the figures of the magnetic order that is given, and can change much with that order."], "caution": "The crystal's structure or ground state is in some doubt; see the notes after the results.", "structure": {"cell": {"a": 3.393, "c": 13.067}, "sites": [["Sc", "2g", 0, 0, 0.3352], ["Sc", "2h", "1/3", "2/3", 0.1511], ["Cu", "1a", 0, 0, 0], ["Au", "1d", "1/3", "2/3", 0.5], ["C", "2i", "2/3", "1/3", 0.2461]], "relaxed_in": "r²SCAN", "starting_structure": "a calculated one from the Open Quantum Materials Database"}, "values": {"plasma_frequency_eV": 2.9, "rms_fermi_velocity_1e5_m_per_s": 3.11, "resistivity_times_mean_free_path_1e-16_ohm_m2": 19.3, "lowest_plasma_frequency_eV": 2.2, "highest_plasma_frequency_eV": 3.19, "resistivity_times_mean_free_path_along_best_axis_1e-16_ohm_m2": 16.0, "resistivity_times_mean_free_path_along_worst_axis_1e-16_ohm_m2": 32.4, "spin_polarisation_of_current_percent": 17}, "ground_state": {"method": "r²SCAN", "program": "dft", "energy_above_hull_meV_per_atom": 112, "magnetic_order": "ferromagnetic", "kind_of_order_is_decided_in_this_method": false}, "notes_on_the_results": {"notes": ["The plasma frequency is 3.19 eV in the ab plane and 2.20 along c, with a root mean square of 2.90.", "The resistivity times λ is 16.0 × 10⁻¹⁶ Ω m² in the ab plane and 32.4 along c, with a harmonic mean of 19.3.", "The mean plasma frequency is 2.22 eV for the majority spin and 1.86 eV for the minority spin, which add in squares. In these sums the two spins have 0.33 and 0.21 states per eV and atom, with root-mean-square velocities of 3.06 and 3.19 × 10⁵ m/s. With one relaxation time, the current's spin polarisation is 17%, in favour of the majority spin.", "The remaining notes are on the crystal's structure and ground state.", "The magnetic order is undecided, since the lowest states are too close to rank with confidence. DFT often gives a metal weak moments that the real one lacks, so this one's may not be real."]}, "run_times": {"this_property": ["r²SCAN single point with band energies, 5 runs (8 atoms, 900 k-points, spin-polarised): from 18 s (bands at 72 k-points) to 56 s (bands at 320 k-points) on 16 vCPUs, summing to 3.7 min.", "BoltzTraP2, band interpolation and Boltzmann transport, 3 runs (8 atoms, 9 bands): from 5 s (72 irreducible k-points) to 7 s (300 irreducible k-points) on 4 vCPUs (Intel Xeon), summing to 18 s.", "Together these used 60 vCPU-minutes."]}}